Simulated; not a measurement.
{"material": "amorphous Zn₀.₉Ta₀.₁O₀.₇N₀.₃ on GaN", "family": "amorphous insulators on GaN and silicon carbide", "design": {"channel": "GaN", "host": "Zn", "guest": "Ta", "share": 0.1, "nitrogen": 0.3}, "what": "one periodic stack of amorphous Zn₀.₉Ta₀.₁O₀.₇N₀.₃ and GaN(0001), with two interfaces", "formula": "Ga120Ta7Zn63H18N143O55", "method": "Quenched from the melt with the learned potential PET-MAD, and partly relaxed in r²SCAN with the channel's inner planes held. The barriers use this stack's line-up, HSE06 edges for the channel, and dielectric-dependent PBE0 edges for the vibrating glass. The channel is two mirrored halves, whose backs are capped with hydrogen and face each other across a gap.", "check_against_measurements": {"summary": "Barriers for holes were compared with 18 photoemission values from three groups, mostly of simple oxides on GaN. A change of insulator within one group's values was 0.63 eV off, against 1.03 eV for predicting no change, but among the metal oxides alone it was hardly better than predicting no change. Barriers for electrons failed the same check (1.6 eV off, no better than no change), and oxynitrides, the interface's own dipole and the other properties are unchecked.", "properties": {"barrier for holes": {"bar": "missed, with an error in a change of 0.63 eV, where 0.5 was allowed and predicting no change gives 1.03", "least_change_taken_as_resolved": "0.65 eV"}}, "failed": {"barrier for electrons": "an error in a change of 1.63 eV, against a bar of 0.50 and 1.60 for predicting no change"}}, "known_limit": "Against 12 measured cases on GaN and SiC, ten of this method's conduction edges were within about 0.8 eV, as often high as low. MgO's was about 3 eV too low, and that of an oxide of Al and Ti 1.5 eV too high. So a change in the barrier for electrons between insulators was no better than predicting none.", "caveats": ["By our own rule, a cell is partly crystallised if its cations' strongest Bragg peak is over half a perfect crystal's. Glassy ones have 0.15 to 0.4 of it, and some lie between.", "The hybrid's gaps of these glasses can miss those of real films by about 2 eV either way. Silica's is 9.9 eV against a measured 8.9 (Afanas'ev and Stesmans, 2000), and MgO's barriers on GaN are 2.3 eV for holes and 0.1 for electrons, against a measured 1.2 and 2.8 (Supardan and colleagues, 2019)."], "against_photoemission": "This very pair wasn't compared. In the check's ZnO on GaN, the barrier for holes is 0.71 eV below one group's measured value. Nitrogen moves the valence edge, and this design may miss by another amount.", "quench_ps": 14.4, "partly_crystallised": false, "strongest_bragg_peak_of_the_cations": 0.289, "barriers_ev": {"electrons": -1.127, "holes": 0.576}, "r2scan_gap_at_one_k_point_ev": 0.574, "largest_force_left_ev_angstrom": 0.227, "structure_from_learned_potential": {"lattice_angstrom": [[9.567, 5.524, 0.0], [-9.567, 5.524, 0.0], [0.0, 0.0, 48.943]], "sites_fractional": [["Ga", 0.9959, 0.5009, 0.5749], ["Ga", 0.1664, 0.8354, 0.573], ["Ga", 0.9998, 0.0032, 0.5712], ["Ga", 0.1672, 0.3348, 0.5729], ["Ga", 0.3331, 0.6648, 0.575], ["Ga", 0.3379, 0.1707, 0.5738], ["Ga", 0.5027, 0.5035, 0.5725], ["Ga", 0.6665, 0.836, 0.5741], ["Ga", 0.4974, 0.9983, 0.574], ["Ga", 0.6629, 0.3342, 0.5723], ["Ga", 0.8328, 0.6681, 0.5708], ["Ga", 0.8363, 0.1704, 0.5723], ["N", 0.1656, 0.6673, 0.561], ["N", 0.3324, 0.0025, 0.5605], ["N", 0.1706, 0.1693, 0.5603], ["N", 0.3335, 0.5004, 0.5601], ["N", 0.4974, 0.8323, 0.5601], ["N", 0.4989, 0.3345, 0.5595], ["N", 0.6672, 0.6704, 0.5592], ["N", 0.833, 0.0031, 0.5596], ["N", 0.6665, 0.1677, 0.5604], ["N", 0.8308, 0.499, 0.5597], ["N", 0.0013, 0.8358, 0.5596], ["N", 0.0017, 0.3374, 0.5603], ["Ga", 0.1669, 0.6664, 0.5209], ["Ga", 0.3335, 0.0005, 0.5204], ["Ga", 0.1679, 0.1675, 0.5202], ["Ga", 0.3334, 0.5006, 0.5204], ["Ga", 0.4994, 0.8327, 0.5207], ["Ga", 0.4998, 0.3334, 0.5199], ["Ga", 0.6664, 0.6675, 0.5199], ["Ga", 0.8324, 0.9998, 0.52], ["Ga", 0.6663, 0.1663, 0.5203], ["Ga", 0.8335, 0.4995, 0.52], ["Ga", 0.0007, 0.8337, 0.5198], ["Ga", 0.0003, 0.3342, 0.5204], ["N", 0.0, 0.5, 0.5071], ["N", 0.1667, 0.8333, 0.5071], ["N", 0.0, 0.0, 0.5071], ["N", 0.1667, 0.3333, 0.5071], ["N", 0.3333, 0.6667, 0.5071], ["N", 0.3333, 0.1667, 0.5071], ["N", 0.5, 0.5, 0.5071], ["N", 0.6667, 0.8333, 0.5071], ["N", 0.5, 0.0, 0.5071], ["N", 0.6667, 0.3333, 0.5071], ["N", 0.8333, 0.6667, 0.5071], ["N", 0.8333, 0.1667, 0.5071], ["Ga", 0.0, 0.5, 0.4671], ["Ga", 0.1667, 0.8333, 0.4671], ["Ga", 0.0, 0.0, 0.4671], ["Ga", 0.1667, 0.3333, 0.4671], ["Ga", 0.3333, 0.6667, 0.4671], ["Ga", 0.3333, 0.1667, 0.4671], ["Ga", 0.5, 0.5, 0.4671], ["Ga", 0.6667, 0.8333, 0.4671], ["Ga", 0.5, 0.0, 0.4671], ["Ga", 0.6667, 0.3333, 0.4671], ["Ga", 0.8333, 0.6667, 0.4671], ["Ga", 0.8333, 0.1667, 0.4671], ["N", 0.1667, 0.6667, 0.4541], ["N", 0.3333, 1.0, 0.4541], ["N", 0.1667, 0.1667, 0.4541], ["N", 0.3333, 0.5, 0.4541], ["N", 0.5, 0.8333, 0.4541], ["N", 0.5, 0.3333, 0.4541], ["N", 0.6667, 0.6667, 0.4541], ["N", 0.8333, 1.0, 0.4541], ["N", 0.6667, 0.1667, 0.4541], ["N", 0.8333, 0.5, 0.4541], ["N", 0.0, 0.8333, 0.4541], ["N", 1.0, 0.3333, 0.4541], ["Ga", 0.1667, 0.6667, 0.4141], ["Ga", 0.3333, 1.0, 0.4141], ["Ga", 0.1667, 0.1667, 0.4141], ["Ga", 0.3333, 0.5, 0.4141], ["Ga", 0.5, 0.8333, 0.4141], ["Ga", 0.5, 0.3333, 0.4141], ["Ga", 0.6667, 0.6667, 0.4141], ["Ga", 0.8333, 1.0, 0.4141], ["Ga", 0.6667, 0.1667, 0.4141], ["Ga", 0.8333, 0.5, 0.4141], ["Ga", 0.0, 0.8333, 0.4141], ["Ga", 1.0, 0.3333, 0.4141], ["N", 0.0, 0.5, 0.401], ["N", 0.1667, 0.8333, 0.401], ["N", 0.0, 0.0, 0.401], ["N", 0.1667, 0.3333, 0.401], ["N", 0.3333, 0.6667, 0.401], ["N", 0.3333, 0.1667, 0.401], ["N", 0.5, 0.5, 0.401], ["N", 0.6667, 0.8333, 0.401], ["N", 0.5, 0.0, 0.401], ["N", 0.6667, 0.3333, 0.401], ["N", 0.8333, 0.6667, 0.401], ["N", 0.8333, 0.1667, 0.401], ["Ga", 0.0, 0.5, 0.361], ["Ga", 0.1667, 0.8333, 0.361], ["Ga", 0.0, 0.0, 0.361], ["Ga", 0.1667, 0.3333, 0.361], ["Ga", 0.3333, 0.6667, 0.361], ["Ga", 0.3333, 0.1667, 0.361], ["Ga", 0.5, 0.5, 0.361], ["Ga", 0.6667, 0.8333, 0.361], ["Ga", 0.5, 0.0, 0.361], ["Ga", 0.6667, 0.3333, 0.361], ["Ga", 0.8333, 0.6667, 0.361], ["Ga", 0.8333, 0.1667, 0.361], ["N", 0.1667, 0.6667, 0.3479], ["N", 0.3333, 1.0, 0.3479], ["N", 0.1667, 0.1667, 0.3479], ["N", 0.3333, 0.5, 0.3479], ["N", 0.5, 0.8333, 0.3479], ["N", 0.5, 0.3333, 0.3479], ["N", 0.6667, 0.6667, 0.3479], ["N", 0.8333, 1.0, 0.3479], ["N", 0.6667, 0.1667, 0.3479], ["N", 0.8333, 0.5, 0.3479], ["N", 0.0, 0.8333, 0.3479], ["N", 1.0, 0.3333, 0.3479], ["H", 0.3333, 1.0, 0.3271], ["H", 0.1667, 0.1667, 0.3271], ["H", 0.3333, 0.5, 0.3271], ["H", 0.5, 0.8333, 0.3271], ["H", 0.6667, 0.6667, 0.3271], ["H", 0.6667, 0.1667, 0.3271], ["H", 0.8333, 0.5, 0.3271], ["H", 0.0, 0.8333, 0.3271], ["H", 1.0, 0.3333, 0.3271], ["Ga", 0.9983, 0.4946, 0.0017], ["Ga", 0.1667, 0.8316, 0.0009], ["Ga", 0.9977, 0.9924, 0.9981], ["Ga", 0.1645, 0.3289, 0.0016], ["Ga", 0.3339, 0.6623, 0.0005], ["Ga", 0.3328, 0.1617, 0.001], ["Ga", 0.4994, 0.498, 0.9989], ["Ga", 0.6674, 0.8304, 0.9989], ["Ga", 0.5037, 0.9983, 0.9979], ["Ga", 0.6643, 0.3289, 0.9993], ["Ga", 0.8317, 0.6637, 0.9996], ["Ga", 0.8306, 0.1624, 0.999], ["N", 0.1674, 0.6644, 0.0128], ["N", 0.3348, 0.9961, 0.0127], ["N", 0.1647, 0.1613, 0.0129], ["N", 0.3319, 0.4964, 0.0131], ["N", 0.5001, 0.8299, 0.0123], ["N", 0.4974, 0.3308, 0.0132], ["N", 0.6648, 0.664, 0.0129], ["N", 0.8328, 0.9958, 0.0126], ["N", 0.6653, 0.163, 0.0132], ["N", 0.8324, 0.4965, 0.0135], ["N", 0.0005, 0.83, 0.0132], ["N", 0.9988, 0.329, 0.0136], ["Ga", 0.167, 0.6666, 0.0531], ["Ga", 0.3343, 0.9997, 0.0529], ["Ga", 0.166, 0.1652, 0.0529], ["Ga", 0.3338, 0.4998, 0.0531], ["Ga", 0.5009, 0.8338, 0.0525], ["Ga", 0.5002, 0.3335, 0.0528], ["Ga", 0.6665, 0.6666, 0.0527], ["Ga", 0.8334, 0.9995, 0.0524], ["Ga", 0.6665, 0.1662, 0.0526], ["Ga", 0.8326, 0.4994, 0.053], ["Ga", 0.9997, 0.8331, 0.0529], ["Ga", 0.9992, 0.3321, 0.0533], ["N", 0.0, 0.5, 0.0661], ["N", 0.1667, 0.8333, 0.0661], ["N", 0.0, 0.0, 0.0661], ["N", 0.1667, 0.3333, 0.0661], ["N", 0.3333, 0.6667, 0.0661], ["N", 0.3333, 0.1667, 0.0661], ["N", 0.5, 0.5, 0.0661], ["N", 0.6667, 0.8333, 0.0661], ["N", 0.5, 0.0, 0.0661], ["N", 0.6667, 0.3333, 0.0661], ["N", 0.8333, 0.6667, 0.0661], ["N", 0.8333, 0.1667, 0.0661], ["Ga", 0.0, 0.5, 0.1061], ["Ga", 0.1667, 0.8333, 0.1061], ["Ga", 0.0, 0.0, 0.1061], ["Ga", 0.1667, 0.3333, 0.1061], ["Ga", 0.3333, 0.6667, 0.1061], ["Ga", 0.3333, 0.1667, 0.1061], ["Ga", 0.5, 0.5, 0.1061], ["Ga", 0.6667, 0.8333, 0.1061], ["Ga", 0.5, 0.0, 0.1061], ["Ga", 0.6667, 0.3333, 0.1061], ["Ga", 0.8333, 0.6667, 0.1061], ["Ga", 0.8333, 0.1667, 0.1061], ["N", 0.1667, 0.6667, 0.1192], ["N", 0.3333, 1.0, 0.1192], ["N", 0.1667, 0.1667, 0.1192], ["N", 0.3333, 0.5, 0.1192], ["N", 0.5, 0.8333, 0.1192], ["N", 0.5, 0.3333, 0.1192], ["N", 0.6667, 0.6667, 0.1192], ["N", 0.8333, 1.0, 0.1192], ["N", 0.6667, 0.1667, 0.1192], ["N", 0.8333, 0.5, 0.1192], ["N", 0.0, 0.8333, 0.1192], ["N", 1.0, 0.3333, 0.1192], ["Ga", 0.1667, 0.6667, 0.1592], ["Ga", 0.3333, 1.0, 0.1592], ["Ga", 0.1667, 0.1667, 0.1592], ["Ga", 0.3333, 0.5, 0.1592], ["Ga", 0.5, 0.8333, 0.1592], ["Ga", 0.5, 0.3333, 0.1592], ["Ga", 0.6667, 0.6667, 0.1592], ["Ga", 0.8333, 1.0, 0.1592], ["Ga", 0.6667, 0.1667, 0.1592], ["Ga", 0.8333, 0.5, 0.1592], ["Ga", 0.0, 0.8333, 0.1592], ["Ga", 1.0, 0.3333, 0.1592], ["N", 0.0, 0.5, 0.1723], ["N", 0.1667, 0.8333, 0.1723], ["N", 0.0, 0.0, 0.1723], ["N", 0.1667, 0.3333, 0.1723], ["N", 0.3333, 0.6667, 0.1723], ["N", 0.3333, 0.1667, 0.1723], ["N", 0.5, 0.5, 0.1723], ["N", 0.6667, 0.8333, 0.1723], ["N", 0.5, 0.0, 0.1723], ["N", 0.6667, 0.3333, 0.1723], ["N", 0.8333, 0.6667, 0.1723], ["N", 0.8333, 0.1667, 0.1723], ["Ga", 0.0, 0.5, 0.2123], ["Ga", 0.1667, 0.8333, 0.2123], ["Ga", 0.0, 0.0, 0.2123], ["Ga", 0.1667, 0.3333, 0.2123], ["Ga", 0.3333, 0.6667, 0.2123], ["Ga", 0.3333, 0.1667, 0.2123], ["Ga", 0.5, 0.5, 0.2123], ["Ga", 0.6667, 0.8333, 0.2123], ["Ga", 0.5, 0.0, 0.2123], ["Ga", 0.6667, 0.3333, 0.2123], ["Ga", 0.8333, 0.6667, 0.2123], ["Ga", 0.8333, 0.1667, 0.2123], ["N", 0.1667, 0.6667, 0.2253], ["N", 0.3333, 1.0, 0.2253], ["N", 0.1667, 0.1667, 0.2253], ["N", 0.3333, 0.5, 0.2253], ["N", 0.5, 0.8333, 0.2253], ["N", 0.5, 0.3333, 0.2253], ["N", 0.6667, 0.6667, 0.2253], ["N", 0.8333, 1.0, 0.2253], ["N", 0.6667, 0.1667, 0.2253], ["N", 0.8333, 0.5, 0.2253], ["N", 0.0, 0.8333, 0.2253], ["N", 1.0, 0.3333, 0.2253], ["H", 0.3333, 1.0, 0.2462], ["H", 0.1667, 0.1667, 0.2462], ["H", 0.3333, 0.5, 0.2462], ["H", 0.5, 0.8333, 0.2462], ["H", 0.6667, 0.6667, 0.2462], ["H", 0.6667, 0.1667, 0.2462], ["H", 0.8333, 0.5, 0.2462], ["H", 0.0, 0.8333, 0.2462], ["H", 1.0, 0.3333, 0.2462], ["N", 0.8307, 0.6636, 0.9609], ["Zn", 0.7964, 0.4013, 0.7895], ["Zn", 0.9312, 0.8441, 0.8392], ["O", 0.6652, 0.8268, 0.9597], ["Zn", 0.0017, 0.8603, 0.8903], ["O", 0.6696, 0.3921, 0.8198], ["O", 0.3529, 0.1839, 0.6137], ["Zn", 0.1624, 0.6991, 0.8661], ["N", 0.7344, 0.5652, 0.7122], ["O", 0.5745, 0.7605, 0.7202], ["O", 0.0063, 0.4968, 0.9627], ["Zn", 0.0093, 0.3508, 0.6279], ["Zn", 0.3172, 0.4895, 0.7973], ["O", 0.9969, 0.0994, 0.7707], ["O", 0.5463, 0.4599, 0.7745], ["O", 0.8195, 0.335, 0.9078], ["O", 0.161, 0.8378, 0.6122], ["N", 0.3489, 0.375, 0.6574], ["Zn", 0.5165, 0.0749, 0.6825], ["N", 0.3547, 0.8366, 0.8754], ["Zn", 0.4735, 0.971, 0.8461], ["Zn", 0.5007, 0.2252, 0.819], ["O", 0.487, 0.1376, 0.7811], ["N", 0.9784, 0.5162, 0.8582], ["O", 0.6362, 0.4754, 0.879], ["O", 0.138, 0.0234, 0.6562], ["Zn", 0.6061, 0.7976, 0.8201], ["Zn", 0.5824, 0.3999, 0.697], ["N", 0.1513, 0.4867, 0.9062], ["O", 0.3708, 0.0773, 0.8395], ["Zn", 0.1622, 0.489, 0.9457], ["Zn", 0.8281, 0.0014, 0.6261], ["N", 0.6687, 0.8386, 0.6128], ["N", 0.9991, 0.9881, 0.959], ["Zn", 0.31, 0.4774, 0.8954], ["O", 0.8403, 0.1789, 0.6114], ["O", 0.4964, 0.554, 0.824], ["Ta", 0.6628, 0.5838, 0.8022], ["Zn", 0.4964, 0.8305, 0.6223], ["Zn", 0.3091, 0.7461, 0.807], ["O", 0.0443, 0.6035, 0.7461], ["Zn", 0.3261, 0.9802, 0.891], ["Zn", 0.8253, 0.6455, 0.678], ["Zn", 0.5042, 0.6608, 0.9451], ["Zn", 0.6774, 0.0039, 0.9445], ["O", 0.9692, 0.2863, 0.7302], ["O", 0.1653, 0.3269, 0.9623], ["Zn", 0.665, 0.4972, 0.9517], ["O", 0.4887, 0.1572, 0.9046], ["O", 0.6857, 0.9962, 0.9034], ["Zn", 0.8723, 0.9156, 0.7844], ["Ta", 0.5377, 0.9976, 0.7778], ["N", 0.6904, 0.1147, 0.6984], ["Zn", 0.3353, 0.3251, 0.953], ["O", 0.6708, 0.1098, 0.8561], ["Zn", 0.3389, 0.4992, 0.6277], ["Zn", 0.0353, 0.4667, 0.8252], ["Zn", 0.1709, 0.1645, 0.6272], ["O", 0.4283, 0.3123, 0.727], ["N", 0.6998, 0.7599, 0.7892], ["O", 0.2099, 0.8332, 0.7895], ["Zn", 0.8367, 0.824, 0.9433], ["Zn", 0.8699, 0.2108, 0.6812], ["O", 0.9684, 0.0032, 0.8657], ["O", 0.8389, 0.6706, 0.6086], ["N", 0.512, 0.4974, 0.6109], ["O", 0.4245, 0.8684, 0.7514], ["O", 0.0858, 0.8233, 0.8562], ["Zn", 0.5182, 0.83, 0.888], ["N", 0.2908, 0.5187, 0.7587], ["Zn", 0.6621, 0.1622, 0.6194], ["Zn", 0.8213, 0.325, 0.9494], ["Zn", 0.1334, 0.1375, 0.7994], ["Zn", 0.163, 0.66, 0.6221], ["Zn", 0.5057, 0.1606, 0.947], ["Zn", 0.5441, 0.3006, 0.7554], ["Zn", 0.38, 0.4234, 0.7468], ["Ta", 0.9789, 0.9587, 0.68], ["Zn", 0.8624, 0.5402, 0.7329], ["O", 0.6799, 0.4871, 0.6539], ["O", 0.3277, 0.1535, 0.9616], ["Ta", 0.98, 0.3923, 0.887], ["O", 0.0391, 0.9426, 0.8071], ["Zn", 0.029, 0.689, 0.7789], ["N", 0.4946, 0.9991, 0.6128], ["N", 0.504, 0.993, 0.9586], ["Zn", 0.2575, 0.9012, 0.7519], ["Zn", 0.9942, 0.8427, 0.6248], ["O", 0.2324, 0.5694, 0.8212], ["Ta", 0.7998, 0.0359, 0.8584], ["N", 0.6593, 0.3289, 0.9607], ["O", 0.3559, 0.9219, 0.6662], ["O", 0.3293, 0.6549, 0.9609], ["O", 0.1217, 0.1459, 0.7012], ["N", 0.8368, 0.1685, 0.9603], ["O", 0.648, 0.3265, 0.6112], ["N", 0.6665, 0.8323, 0.8586], ["Ta", 0.6708, 0.6708, 0.8792], ["Zn", 0.7694, 0.2198, 0.7322], ["O", 0.861, 0.9305, 0.7148], ["Zn", 0.4222, 0.6917, 0.7433], ["N", 0.3293, 0.6569, 0.6146], ["O", 0.8411, 0.0585, 0.8213], ["Zn", 0.1613, 0.9933, 0.9448], ["Zn", 0.3338, 0.9899, 0.6302], ["Zn", 0.9903, 0.6569, 0.9534], ["O", 0.5028, 0.6405, 0.9012], ["Zn", 0.145, 0.1457, 0.8789], ["N", 0.9856, 0.5012, 0.6141], ["Zn", 0.6759, 0.944, 0.7084], ["N", 0.8149, 0.762, 0.9033], ["O", 0.2821, 0.3026, 0.8086], ["O", 0.7677, 0.662, 0.8421], ["Zn", 0.9895, 0.1488, 0.9523], ["O", 0.957, 0.2273, 0.8717], ["Zn", 0.3404, 0.8293, 0.9511], ["O", 0.0018, 0.01, 0.6091], ["Zn", 0.9977, 0.1281, 0.7316], ["O", 0.894, 0.0559, 0.6634], ["O", 0.2854, 0.9947, 0.7203], ["Zn", 0.0926, 0.4546, 0.7499], ["O", 0.7215, 0.0818, 0.7661], ["O", 0.1773, 0.0069, 0.9044], ["O", 0.1683, 0.8246, 0.9608], ["N", 0.5008, 0.8933, 0.8107], ["Zn", 0.1987, 0.9351, 0.8242], ["O", 0.847, 0.7999, 0.6558], ["Zn", 0.7221, 0.7224, 0.7227], ["Zn", 0.8186, 0.4963, 0.6254], ["O", 0.7373, 0.3525, 0.7515], ["O", 0.9554, 0.373, 0.7923], ["N", 0.4941, 0.4963, 0.9592], ["Ta", 0.4898, 0.3601, 0.6371], ["Zn", 0.3091, 0.1608, 0.7015], ["Zn", 0.8918, 0.1792, 0.7889], ["Zn", 0.6778, 0.6789, 0.6244], ["Zn", 0.6565, 0.1529, 0.8957], ["Zn", 0.7891, 0.4947, 0.8537], ["O", 0.8455, 0.6037, 0.79], ["O", 0.0138, 0.8047, 0.6928], ["O", 0.036, 0.3513, 0.6671], ["O", 0.4791, 0.2302, 0.6755], ["Zn", 0.4729, 0.3063, 0.8901], ["N", 0.3131, 0.3202, 0.8793], ["Zn", 0.1781, 0.313, 0.6761], ["Zn", 0.3652, 0.3827, 0.8431], ["Zn", 0.2037, 0.8726, 0.6883], ["O", 0.1616, 0.3241, 0.6113]]}, "structure_after_r2scan": {"lattice_angstrom": [[9.567, 5.524, 0.0], [-9.567, 5.524, 0.0], [0.0, 0.0, 48.943]], "sites_fractional": [["Ga", 0.9963, 0.5005, 0.5753], ["Ga", 0.1669, 0.8354, 0.5732], ["Ga", 0.0014, 0.0027, 0.5722], ["Ga", 0.1677, 0.3336, 0.5733], ["Ga", 0.334, 0.6643, 0.5751], ["Ga", 0.3387, 0.1705, 0.5741], ["Ga", 0.503, 0.5019, 0.5727], ["Ga", 0.6675, 0.8352, 0.5746], ["Ga", 0.5, 0.9984, 0.5735], ["Ga", 0.664, 0.3341, 0.5728], ["Ga", 0.8332, 0.6673, 0.5712], ["Ga", 0.8375, 0.1697, 0.5726], ["N", 0.1663, 0.6673, 0.5612], ["N", 0.3334, 0.0025, 0.5607], ["N", 0.1713, 0.1685, 0.5606], ["N", 0.334, 0.4994, 0.5604], ["N", 0.499, 0.8315, 0.5601], ["N", 0.4998, 0.3334, 0.5597], ["N", 0.6675, 0.6694, 0.5595], ["N", 0.8347, 0.0024, 0.56], ["N", 0.6688, 0.1688, 0.5604], ["N", 0.8315, 0.4987, 0.56], ["N", 0.0015, 0.8355, 0.5599], ["N", 0.0027, 0.3371, 0.5605], ["Ga", 0.1669, 0.6664, 0.521], ["Ga", 0.3334, 0.0005, 0.5205], ["Ga", 0.1679, 0.1674, 0.5204], ["Ga", 0.3334, 0.5005, 0.5205], ["Ga", 0.4997, 0.8326, 0.5207], ["Ga", 0.4998, 0.3333, 0.52], ["Ga", 0.6665, 0.6675, 0.5201], ["Ga", 0.8327, 0.9998, 0.5202], ["Ga", 0.6669, 0.1668, 0.5204], ["Ga", 0.8334, 0.4994, 0.5202], ["Ga", 0.0006, 0.8337, 0.52], ["Ga", 0.0005, 0.3343, 0.5205], ["N", 0.0, 0.5, 0.5071], ["N", 0.1667, 0.8333, 0.5071], ["N", 0.0, 0.0, 0.5071], ["N", 0.1667, 0.3333, 0.5071], ["N", 0.3333, 0.6667, 0.5071], ["N", 0.3333, 0.1667, 0.5071], ["N", 0.5, 0.5, 0.5071], ["N", 0.6667, 0.8333, 0.5071], ["N", 0.5, 0.0, 0.5071], ["N", 0.6667, 0.3333, 0.5071], ["N", 0.8333, 0.6667, 0.5071], ["N", 0.8333, 0.1667, 0.5071], ["Ga", 0.0, 0.5, 0.4671], ["Ga", 0.1667, 0.8333, 0.4671], ["Ga", 0.0, 0.0, 0.4671], ["Ga", 0.1667, 0.3333, 0.4671], ["Ga", 0.3333, 0.6667, 0.4671], ["Ga", 0.3333, 0.1667, 0.4671], ["Ga", 0.5, 0.5, 0.4671], ["Ga", 0.6667, 0.8333, 0.4671], ["Ga", 0.5, 0.0, 0.4671], ["Ga", 0.6667, 0.3333, 0.4671], ["Ga", 0.8333, 0.6667, 0.4671], ["Ga", 0.8333, 0.1667, 0.4671], ["N", 0.1667, 0.6667, 0.4541], ["N", 0.3333, 1.0, 0.4541], ["N", 0.1667, 0.1667, 0.4541], ["N", 0.3333, 0.5, 0.4541], ["N", 0.5, 0.8333, 0.4541], ["N", 0.5, 0.3333, 0.4541], ["N", 0.6667, 0.6667, 0.4541], ["N", 0.8333, 1.0, 0.4541], ["N", 0.6667, 0.1667, 0.4541], ["N", 0.8333, 0.5, 0.4541], ["N", 0.0, 0.8333, 0.4541], ["N", 1.0, 0.3333, 0.4541], ["Ga", 0.1667, 0.6667, 0.4141], ["Ga", 0.3333, 1.0, 0.4141], ["Ga", 0.1667, 0.1667, 0.4141], ["Ga", 0.3333, 0.5, 0.4141], ["Ga", 0.5, 0.8333, 0.4141], ["Ga", 0.5, 0.3333, 0.4141], ["Ga", 0.6667, 0.6667, 0.4141], ["Ga", 0.8333, 1.0, 0.4141], ["Ga", 0.6667, 0.1667, 0.4141], ["Ga", 0.8333, 0.5, 0.4141], ["Ga", 0.0, 0.8333, 0.4141], ["Ga", 1.0, 0.3333, 0.4141], ["N", 0.0, 0.5, 0.401], ["N", 0.1667, 0.8333, 0.401], ["N", 0.0, 0.0, 0.401], ["N", 0.1667, 0.3333, 0.401], ["N", 0.3333, 0.6667, 0.401], ["N", 0.3333, 0.1667, 0.401], ["N", 0.5, 0.5, 0.401], ["N", 0.6667, 0.8333, 0.401], ["N", 0.5, 0.0, 0.401], ["N", 0.6667, 0.3333, 0.401], ["N", 0.8333, 0.6667, 0.401], ["N", 0.8333, 0.1667, 0.401], ["Ga", 0.0, 0.5, 0.361], ["Ga", 0.1667, 0.8333, 0.361], ["Ga", 0.0, 0.0, 0.361], ["Ga", 0.1667, 0.3333, 0.361], ["Ga", 0.3333, 0.6667, 0.361], ["Ga", 0.3333, 0.1667, 0.361], ["Ga", 0.5, 0.5, 0.361], ["Ga", 0.6667, 0.8333, 0.361], ["Ga", 0.5, 0.0, 0.361], ["Ga", 0.6667, 0.3333, 0.361], ["Ga", 0.8333, 0.6667, 0.361], ["Ga", 0.8333, 0.1667, 0.361], ["N", 0.1667, 0.6667, 0.3479], ["N", 0.3333, 1.0, 0.3479], ["N", 0.1667, 0.1667, 0.3479], ["N", 0.3333, 0.5, 0.3479], ["N", 0.5, 0.8333, 0.3479], ["N", 0.5, 0.3333, 0.3479], ["N", 0.6667, 0.6667, 0.3479], ["N", 0.8333, 1.0, 0.3479], ["N", 0.6667, 0.1667, 0.3479], ["N", 0.8333, 0.5, 0.3479], ["N", 0.0, 0.8333, 0.3479], ["N", 1.0, 0.3333, 0.3479], ["H", 0.3333, 1.0, 0.3271], ["H", 0.1667, 0.1667, 0.3271], ["H", 0.3333, 0.5, 0.3271], ["H", 0.5, 0.8333, 0.3271], ["H", 0.6667, 0.6667, 0.3271], ["H", 0.6667, 0.1667, 0.3271], ["H", 0.8333, 0.5, 0.3271], ["H", 0.0, 0.8333, 0.3271], ["H", 1.0, 0.3333, 0.3271], ["Ga", 0.9981, 0.4982, 0.002], ["Ga", 0.1669, 0.8344, 0.0009], ["Ga", 0.9986, 0.9963, 0.9982], ["Ga", 0.1647, 0.3324, 0.0013], ["Ga", 0.3342, 0.6654, 0.0007], ["Ga", 0.3335, 0.1657, 0.001], ["Ga", 0.4993, 0.5008, 0.9987], ["Ga", 0.6679, 0.834, 0.9991], ["Ga", 0.5037, 0.0015, 0.9977], ["Ga", 0.6639, 0.3319, 0.9992], ["Ga", 0.8315, 0.6663, 0.9996], ["Ga", 0.8313, 0.1657, 0.9988], ["N", 0.1678, 0.6674, 0.013], ["N", 0.3351, 0.9993, 0.0126], ["N", 0.1653, 0.165, 0.0128], ["N", 0.3323, 0.4991, 0.0131], ["N", 0.5005, 0.8332, 0.0123], ["N", 0.4978, 0.3341, 0.0132], ["N", 0.6647, 0.6669, 0.0128], ["N", 0.8335, 0.9991, 0.0125], ["N", 0.6656, 0.1656, 0.013], ["N", 0.8321, 0.4993, 0.0135], ["N", 0.0007, 0.8329, 0.0132], ["N", 0.9992, 0.3322, 0.0135], ["Ga", 0.167, 0.667, 0.0532], ["Ga", 0.3344, 0.0001, 0.0528], ["Ga", 0.1661, 0.1659, 0.0529], ["Ga", 0.3338, 0.4999, 0.0531], ["Ga", 0.5009, 0.8342, 0.0525], ["Ga", 0.5002, 0.334, 0.0528], ["Ga", 0.6663, 0.6668, 0.0527], ["Ga", 0.8334, 0.9999, 0.0524], ["Ga", 0.6665, 0.1665, 0.0525], ["Ga", 0.8324, 0.4998, 0.053], ["Ga", 0.9997, 0.8335, 0.0529], ["Ga", 0.9993, 0.3325, 0.0533], ["N", 0.0, 0.5, 0.0661], ["N", 0.1667, 0.8333, 0.0661], ["N", 0.0, 0.0, 0.0661], ["N", 0.1667, 0.3333, 0.0661], ["N", 0.3333, 0.6667, 0.0661], ["N", 0.3333, 0.1667, 0.0661], ["N", 0.5, 0.5, 0.0661], ["N", 0.6667, 0.8333, 0.0661], ["N", 0.5, 0.0, 0.0661], ["N", 0.6667, 0.3333, 0.0661], ["N", 0.8333, 0.6667, 0.0661], ["N", 0.8333, 0.1667, 0.0661], ["Ga", 0.0, 0.5, 0.1061], ["Ga", 0.1667, 0.8333, 0.1061], ["Ga", 0.0, 0.0, 0.1061], ["Ga", 0.1667, 0.3333, 0.1061], ["Ga", 0.3333, 0.6667, 0.1061], ["Ga", 0.3333, 0.1667, 0.1061], ["Ga", 0.5, 0.5, 0.1061], ["Ga", 0.6667, 0.8333, 0.1061], ["Ga", 0.5, 0.0, 0.1061], ["Ga", 0.6667, 0.3333, 0.1061], ["Ga", 0.8333, 0.6667, 0.1061], ["Ga", 0.8333, 0.1667, 0.1061], ["N", 0.1667, 0.6667, 0.1192], ["N", 0.3333, 1.0, 0.1192], ["N", 0.1667, 0.1667, 0.1192], ["N", 0.3333, 0.5, 0.1192], ["N", 0.5, 0.8333, 0.1192], ["N", 0.5, 0.3333, 0.1192], ["N", 0.6667, 0.6667, 0.1192], ["N", 0.8333, 1.0, 0.1192], ["N", 0.6667, 0.1667, 0.1192], ["N", 0.8333, 0.5, 0.1192], ["N", 0.0, 0.8333, 0.1192], ["N", 1.0, 0.3333, 0.1192], ["Ga", 0.1667, 0.6667, 0.1592], ["Ga", 0.3333, 1.0, 0.1592], ["Ga", 0.1667, 0.1667, 0.1592], ["Ga", 0.3333, 0.5, 0.1592], ["Ga", 0.5, 0.8333, 0.1592], ["Ga", 0.5, 0.3333, 0.1592], ["Ga", 0.6667, 0.6667, 0.1592], ["Ga", 0.8333, 1.0, 0.1592], ["Ga", 0.6667, 0.1667, 0.1592], ["Ga", 0.8333, 0.5, 0.1592], ["Ga", 0.0, 0.8333, 0.1592], ["Ga", 1.0, 0.3333, 0.1592], ["N", 0.0, 0.5, 0.1723], ["N", 0.1667, 0.8333, 0.1723], ["N", 0.0, 0.0, 0.1723], ["N", 0.1667, 0.3333, 0.1723], ["N", 0.3333, 0.6667, 0.1723], ["N", 0.3333, 0.1667, 0.1723], ["N", 0.5, 0.5, 0.1723], ["N", 0.6667, 0.8333, 0.1723], ["N", 0.5, 0.0, 0.1723], ["N", 0.6667, 0.3333, 0.1723], ["N", 0.8333, 0.6667, 0.1723], ["N", 0.8333, 0.1667, 0.1723], ["Ga", 0.0, 0.5, 0.2123], ["Ga", 0.1667, 0.8333, 0.2123], ["Ga", 0.0, 0.0, 0.2123], ["Ga", 0.1667, 0.3333, 0.2123], ["Ga", 0.3333, 0.6667, 0.2123], ["Ga", 0.3333, 0.1667, 0.2123], ["Ga", 0.5, 0.5, 0.2123], ["Ga", 0.6667, 0.8333, 0.2123], ["Ga", 0.5, 0.0, 0.2123], ["Ga", 0.6667, 0.3333, 0.2123], ["Ga", 0.8333, 0.6667, 0.2123], ["Ga", 0.8333, 0.1667, 0.2123], ["N", 0.1667, 0.6667, 0.2253], ["N", 0.3333, 1.0, 0.2253], ["N", 0.1667, 0.1667, 0.2253], ["N", 0.3333, 0.5, 0.2253], ["N", 0.5, 0.8333, 0.2253], ["N", 0.5, 0.3333, 0.2253], ["N", 0.6667, 0.6667, 0.2253], ["N", 0.8333, 1.0, 0.2253], ["N", 0.6667, 0.1667, 0.2253], ["N", 0.8333, 0.5, 0.2253], ["N", 0.0, 0.8333, 0.2253], ["N", 1.0, 0.3333, 0.2253], ["H", 0.3333, 1.0, 0.2462], ["H", 0.1667, 0.1667, 0.2462], ["H", 0.3333, 0.5, 0.2462], ["H", 0.5, 0.8333, 0.2462], ["H", 0.6667, 0.6667, 0.2462], ["H", 0.6667, 0.1667, 0.2462], ["H", 0.8333, 0.5, 0.2462], ["H", 0.0, 0.8333, 0.2462], ["H", 1.0, 0.3333, 0.2462], ["N", 0.83, 0.668, 0.9608], ["Zn", 0.7961, 0.4069, 0.7929], ["Zn", 0.9434, 0.8648, 0.8403], ["O", 0.6663, 0.8353, 0.96], ["Zn", 0.0035, 0.8813, 0.893], ["O", 0.6665, 0.408, 0.8199], ["O", 0.3548, 0.1843, 0.6146], ["Zn", 0.1562, 0.7103, 0.8684], ["N", 0.7415, 0.5704, 0.7146], ["O", 0.578, 0.7733, 0.7258], ["O", 0.0056, 0.5031, 0.9632], ["Zn", 0.0121, 0.351, 0.628], ["Zn", 0.343, 0.5017, 0.7976], ["O", 0.0069, 0.1204, 0.7732], ["O", 0.5534, 0.4833, 0.7741], ["O", 0.8262, 0.3594, 0.9088], ["O", 0.1619, 0.84, 0.6126], ["N", 0.3505, 0.3773, 0.6585], ["Zn", 0.5092, 0.0688, 0.6854], ["N", 0.3601, 0.8511, 0.8703], ["Zn", 0.5024, 0.0223, 0.8451], ["Zn", 0.4672, 0.2607, 0.8177], ["O", 0.4727, 0.1521, 0.7835], ["N", 0.9799, 0.5256, 0.8572], ["O", 0.6398, 0.4913, 0.8789], ["O", 0.1486, 0.0382, 0.6608], ["Zn", 0.6505, 0.8594, 0.8182], ["Zn", 0.5941, 0.4025, 0.698], ["N", 0.1547, 0.5226, 0.9067], ["O", 0.3804, 0.1072, 0.8435], ["Zn", 0.1616, 0.4969, 0.9462], ["Zn", 0.8322, 0.9999, 0.6268], ["N", 0.6717, 0.8377, 0.6135], ["N", 0.0014, 0.9936, 0.959], ["Zn", 0.312, 0.504, 0.897], ["O", 0.8436, 0.1772, 0.6118], ["O", 0.5093, 0.5644, 0.825], ["Ta", 0.6706, 0.6011, 0.8029], ["Zn", 0.4981, 0.8311, 0.6227], ["Zn", 0.3366, 0.7496, 0.8261], ["O", 0.069, 0.6531, 0.7506], ["Zn", 0.3272, 0.0017, 0.8863], ["Zn", 0.8293, 0.654, 0.6807], ["Zn", 0.5069, 0.6693, 0.9454], ["Zn", 0.6768, 0.0111, 0.9444], ["O", 0.9666, 0.3024, 0.7364], ["O", 0.1651, 0.3337, 0.9618], ["Zn", 0.6642, 0.5008, 0.9511], ["O", 0.4893, 0.1708, 0.9039], ["O", 0.6921, 0.0154, 0.9019], ["Zn", 0.8931, 0.9289, 0.783], ["Ta", 0.5128, 0.0045, 0.7792], ["N", 0.6903, 0.1197, 0.7007], ["Zn", 0.3343, 0.3307, 0.952], ["O", 0.694, 0.1487, 0.8574], ["Zn", 0.3397, 0.4981, 0.6279], ["Zn", 0.0594, 0.478, 0.8265], ["Zn", 0.1734, 0.1639, 0.6288], ["O", 0.4309, 0.3189, 0.7277], ["N", 0.7172, 0.7819, 0.7901], ["O", 0.2142, 0.8032, 0.8066], ["Zn", 0.8356, 0.8296, 0.9441], ["Zn", 0.8603, 0.206, 0.6807], ["O", 0.975, 0.022, 0.8661], ["O", 0.8374, 0.6682, 0.6091], ["N", 0.512, 0.4935, 0.6112], ["O", 0.399, 0.8643, 0.7542], ["O", 0.0876, 0.8403, 0.8607], ["Zn", 0.5216, 0.8467, 0.8856], ["N", 0.2897, 0.5208, 0.761], ["Zn", 0.6667, 0.1638, 0.6197], ["Zn", 0.8236, 0.3329, 0.9502], ["Zn", 0.1469, 0.149, 0.8005], ["Zn", 0.1645, 0.6615, 0.6222], ["Zn", 0.5042, 0.1659, 0.9466], ["Zn", 0.5481, 0.3161, 0.7571], ["Zn", 0.3747, 0.4274, 0.7458], ["Ta", 0.981, 0.967, 0.6836], ["Zn", 0.8664, 0.5693, 0.7416], ["O", 0.6821, 0.4906, 0.6556], ["O", 0.3301, 0.1616, 0.9619], ["Ta", 0.9841, 0.4114, 0.8878], ["O", 0.056, 0.9509, 0.8072], ["Zn", 0.0461, 0.7147, 0.7891], ["N", 0.5009, 0.0002, 0.6119], ["N", 0.5032, 0.9979, 0.9581], ["Zn", 0.2137, 0.8322, 0.7378], ["Zn", 0.9918, 0.8375, 0.6257], ["O", 0.2561, 0.5462, 0.8292], ["Ta", 0.8081, 0.0561, 0.8614], ["N", 0.6586, 0.3329, 0.9608], ["O", 0.3617, 0.9231, 0.664], ["O", 0.3307, 0.6605, 0.9613], ["O", 0.1267, 0.1589, 0.704], ["N", 0.8378, 0.1739, 0.9599], ["O", 0.6502, 0.3271, 0.6119], ["N", 0.6778, 0.8529, 0.8584], ["Ta", 0.6742, 0.6867, 0.8789], ["Zn", 0.7665, 0.2338, 0.7335], ["O", 0.8687, 0.9465, 0.7176], ["Zn", 0.4211, 0.702, 0.7483], ["N", 0.3302, 0.6565, 0.6147], ["O", 0.8434, 0.0807, 0.8233], ["Zn", 0.1661, 0.0011, 0.9453], ["Zn", 0.3418, 0.9944, 0.6286], ["Zn", 0.9906, 0.663, 0.9532], ["O", 0.5082, 0.6628, 0.9009], ["Zn", 0.1477, 0.1671, 0.8811], ["N", 0.9864, 0.5013, 0.6146], ["Zn", 0.6877, 0.9567, 0.7134], ["N", 0.8146, 0.7754, 0.9035], ["O", 0.3082, 0.3049, 0.8115], ["O", 0.7798, 0.6805, 0.8421], ["Zn", 0.9901, 0.1531, 0.9518], ["O", 0.9716, 0.2433, 0.8767], ["Zn", 0.3396, 0.8328, 0.951], ["O", 0.0071, 0.0088, 0.6102], ["Zn", 0.0081, 0.1535, 0.7338], ["O", 0.8919, 0.0525, 0.6648], ["O", 0.3054, 0.9948, 0.7171], ["Zn", 0.0911, 0.4691, 0.7564], ["O", 0.6998, 0.0912, 0.7682], ["O", 0.184, 0.0274, 0.9049], ["O", 0.1687, 0.8294, 0.9608], ["N", 0.5089, 0.9147, 0.8123], ["Zn", 0.2147, 0.9464, 0.8293], ["O", 0.8641, 0.8073, 0.6576], ["Zn", 0.6998, 0.7065, 0.7256], ["Zn", 0.8195, 0.4965, 0.6266], ["O", 0.7422, 0.3676, 0.7543], ["O", 0.9645, 0.3908, 0.7936], ["N", 0.4937, 0.5021, 0.9589], ["Ta", 0.491, 0.3605, 0.6383], ["Zn", 0.3126, 0.1644, 0.7023], ["Zn", 0.8816, 0.1871, 0.789], ["Zn", 0.6751, 0.6746, 0.6244], ["Zn", 0.6628, 0.1764, 0.897], ["Zn", 0.7894, 0.5051, 0.8535], ["O", 0.8512, 0.6147, 0.7871], ["O", 0.0222, 0.8167, 0.6966], ["O", 0.0301, 0.3461, 0.6678], ["O", 0.4853, 0.2345, 0.6767], ["Zn", 0.4731, 0.3222, 0.8897], ["N", 0.3129, 0.3435, 0.8819], ["Zn", 0.1787, 0.3166, 0.6765], ["Zn", 0.3528, 0.4221, 0.8462], ["Zn", 0.2043, 0.8913, 0.6826], ["O", 0.1628, 0.3219, 0.6117]]}, "definitions": "The barrier for holes is the channel's valence edge less the insulator's, and that for electrons is the insulator's conduction edge less the channel's. By our own rule, the glass's valence edge passes over one filled level for every 20 anions, which in oxides usually puts it 0.2 to 0.7 eV under the highest, and with nitrogen can put it further. Its conduction edge passes over up to as many empty levels that are spread over fewer than ten atoms.", "run_times": ["r²SCAN and HSE06 on the channel's crystal (4 atoms): 11 s on 16 vCPUs (Intel Xeon).", "melt, quench and vibrations of the glass with PET-MAD, 6 runs (140 atoms): 3,930 to 4,071 s each on 4 vCPUs (AMD EPYC).", "r²SCAN relaxation of the glass in the DFT code, 6 runs (140 atoms): 336 to 2,081 s each on 16 vCPUs (AMD EPYC, Intel Xeon).", "levels of the glass in the DFT code, once with HSE06 and twice with dielectric-dependent PBE0, 6 runs (140 atoms): 704 to 1,153 s each on 16 vCPUs (AMD EPYC).", "melt and quench of the insulator on the channel with PET-MAD, 10 runs (316 atoms): 930 to 1,971 s each on 16 vCPUs (AMD EPYC, Intel Xeon).", "r²SCAN relaxation of the stack in the DFT code, 10 runs (406 atoms): 478 to 844 s each on 16 vCPUs (AMD EPYC, Intel Xeon)."]}